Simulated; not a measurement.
{"formula": "YAg2Al2", "space_group": "I4/mmm", "property": "plasma frequency and Fermi velocity", "method": {"name": "r²SCAN", "program": "The DFT code and BoltzTraP2 26.3.1", "known_error": "In our tests on 28 metals, its plasma frequencies missed the measured ones by 13% in the median and were mostly too high, most of all in the magnets Fe and FeSn, at 1.7 and 2.6 times the measured."}, "notes": ["BoltzTraP2 interpolated the bands from 1237 irreducible k-points. The sums over the Fermi surface are at 300 K, without spin–orbit coupling. The plasma frequency is Drude's, unscreened. All electrons are taken to have one mean free path λ, which isn't calculated. Correlations that make electrons heavier are left out."], "values": {"plasma_frequency_eV": 6.17, "rms_fermi_velocity_1e5_m_per_s": 8.07, "resistivity_times_mean_free_path_1e-16_ohm_m2": 10.8, "lowest_plasma_frequency_eV": 5.45, "highest_plasma_frequency_eV": 6.5, "resistivity_times_mean_free_path_along_best_axis_1e-16_ohm_m2": 9.68, "resistivity_times_mean_free_path_along_worst_axis_1e-16_ohm_m2": 13.8}, "structure": {"cell": {"a": 4.181, "c": 11.433}, "sites": [["Y", "2a", 0, 0, 0], ["Ag", "4e", 0, 0, 0.3838], ["Al", "4d", 0, 0.5, 0.25]], "relaxed_in": "r²SCAN", "starting_structure": "a calculated one from the Open Quantum Materials Database"}, "ground_state": {"method": "r²SCAN", "program": "dft", "energy_above_hull_meV_per_atom": 85, "magnetic_order": "none"}, "notes_on_the_results": {"notes": ["The plasma frequency is 6.50 eV in the ab plane and 5.45 along c, with a root mean square of 6.17. On their own k-mesh, these sums have 0.45 states per eV and atom at the Fermi level.", "The resistivity times λ is 9.68 × 10⁻¹⁶ Ω m² in the ab plane and 13.8 along c, with a harmonic mean of 10.8."]}, "run_times": {"this_property": ["r²SCAN single point with band energies, 5 runs (5 atoms, 512 k-points): from 12 s (bands at 87 k-points) to 36 s (bands at 320 k-points) on 4 vCPUs (Intel Xeon), summing to 1.8 min.", "r²SCAN single point with band energies, 2 runs (5 atoms, 512 k-points): 12 s (bands at 525 k-points) and 12 s (bands at 1,237 k-points) on 16 vCPUs (Intel Xeon).", "BoltzTraP2, band interpolation and Boltzmann transport, 4 runs (5 atoms, 5 bands): from 10 s (87 irreducible k-points) to 24 s (1,237 irreducible k-points) on 4 vCPUs (AMD EPYC), summing to 63 s.", "Together these used 18 vCPU-minutes."]}}